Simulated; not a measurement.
{"formula": "CsAg5Cl8", "space_group": "P-1", "property": "magnetic ground state among collinear orders", "method": {"name": "r²SCAN+rVV10", "program": "dft", "known_error": "On insulators without a U in our tests, it told rightly whether a magnet has a net moment or is an antiferromagnet in 124 of 135, missed measured ordered moments by 0.4 μB on average, and gave an order to 9 of 22 that really have none. Its competing phases and elements may have used any of our builds. Put on one zero, their energies agreed within 0.13 meV per atom in nine of ten, but about one magnetic run in fifty ended in another state."}, "notes": ["The moments are spins alone, and a site's is that within a sphere whose radius is about 0.4 of its atom's shortest bond.", "A label such as Ag3 counts that element's sites, in the structure's order."], "caution": "Some of these results are doubtful; see the notes after them.", "structure": {"cell": {"a": 4.049, "b": 9.174, "c": 9.679, "alpha": 75.14, "beta": 77.9, "gamma": 85.89}, "sites": [["Cs", "1a", 0, 0, 0], ["Ag", "1e", 0.5, 0.5, 0], ["Ag", "2i", 0.1015, 0.4745, 0.6798], ["Ag", "2i", 0.2094, 0.8375, 0.5892], ["Cl", "2i", 0.1319, 0.673, 0.8451], ["Cl", "2i", 0.2918, 0.3354, 0.4778], ["Cl", "2i", 0.2936, -0.0011, 0.3281], ["Cl", "2i", 0.4542, 0.6803, 0.1587]], "relaxed_in": "r²SCAN+rVV10", "starting_structure": "a calculated one from the Alexandria database"}, "values": {"magnetic_order": "antiferromagnetic", "kind_of_order_is_decided_in_this_method": true, "net_moment_μB_per_formula_unit": 0.0, "site_moments_μB": {"Ag3": [0.17, -0.17], "Cl1": [0.06, -0.06], "Cl2": [0.05, -0.05]}, "list_of_orders": [{"order": "spins opposed in all of the Ag1–Ag1 pairs at 4.05 Å (0.2 μB on only 1/3 of the Ag)", "energy_meV_per_magnetic_atom": -5.3}, {"order": "spins opposed in none of the Ag3–Ag3 pairs at 3.53 Å, all at 3.69 Å, all of the Ag1–Ag1 pairs at 4.05 Å and half of the Ag1–Ag3 pairs at 4.66 Å", "energy_meV_per_magnetic_atom": -4.2}, {"order": "spins opposed in all of the Ag3–Ag3 pairs at 3.53 Å, all at 3.69 Å, none of the Ag1–Ag1 pairs at 4.05 Å and half of the Ag1–Ag3 pairs at 4.66 Å", "energy_meV_per_magnetic_atom": -2.5}, {"order": "parallel spins", "energy_meV_per_magnetic_atom": 0}]}, "ground_state": {"method": "r²SCAN+rVV10", "program": "dft", "energy_above_hull_meV_per_atom": 39}, "notes_on_the_results": {"notes": ["By their coarse meshes of k-points, the list's energies can be several meV off.", "Spins are opposed in all of the Ag3–Ag3 pairs at 3.55 Å and in all at 3.75 Å. The spins form alternating (010) layers, 2.9 to 6.0 Å apart.", "No state is clearly lower than this one, of those found from ten collinear starts. The list's distances and energies, per magnetic atom, are from rougher runs with fewer k-points, on the structure relaxed from parallel spins. The order that ends lowest has all of Ag3–Ag3 at 3.53 Å and all at 3.69 Å opposed. With the two compared states relaxed and with the full k-points, this state lies 7.9 meV per magnetic atom below parallel spins. The list leaves out further states, from −1.5 up. The atoms that count as magnetic here are 2/5 of the Ag.", "In r²SCAN+rVV10, a gap as narrow as this crystal's is often half the real one, or less."]}}